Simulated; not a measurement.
{"layers_of": "Me-amd", "formula": "C4H9N2", "series": "Only the coverage changes.", "abbreviations": {"Me-amd": "N,N'-dimethylacetamidinate, C4H9N2"}, "face": "CsCl-type RuSi(110)", "about": "Part of a network of reactions for the thermal atomic layer deposition of RuSi on itself. The slab was cut from the crystal at rev-vdW-DF2's lattice (a = 2.931 Å), and is 6.3 Å thick, with its lowest 50% of atoms held and Ru and Si outermost. In rev-vdW-DF2 it had the lowest surface energy of 8 endings of 5 low-index faces that aren't polar, each in its smallest cell, at chemical potentials midway between those of the film's equilibria with its two neighbouring solids. In rev-vdW-DF2's tests of this slab with Cl, CO and an adatom, a finer k-mesh than the energies' moved an energy of adsorption by up to 0.03 eV (1.5%), a wider cell (where the site was the same) by 0.02 eV (1.1%), and more held layers by 0.04 eV (2.2%), where the percentages are of those energies' mean size. The film is taken to be this form of the crystal, though it may grow in another, or be amorphous.", "method": "Plane-wave PAW DFT in our DFT code. rev-vdW-DF2 made the structures and vibrations, from starts that learned potentials proposed, and r²SCAN+rVV10, optB88-vdW and RPBE are single points on those structures. optB88-vdW is close kin to rev-vdW-DF2, so their agreement shows little. RPBE has no dispersion, so it binds large fragments too weakly, to the slab and to each other. A star marks what is adsorbed. Energies are electronic, with no zero-point energy unless they say so. PET-MAD ran with D3 dispersion. The slab is Ru32Si32, with its lowest 32 atoms held, in a cell of 0.97 nm² by 25 Å, with a dipole correction. Its k-mesh is 2×2 shifted for structures and 3×3 for energies, which are extrapolated from a Gaussian smearing of 0.2 eV. Each energy had a search for lower electronic states. rev-vdW-DF2's also tested for a magnet, and the other methods have spin only where it found one. Each layer is the lowest that was found with every copy whole and touching the slab, and with no atom of the slab over about 1.8 Å from its site. It has to repeat with the cell, so an order that doesn't fit is missed. Copies may not come within bonding distance, of about 1.25 single bonds, except by metal, Si or B atoms, or as bare P. Nothing here tests a layer against breaking up, or against a compound of the film. The cell holds only a few copies, and some counts can't pack evenly in it. So where the binding jumps, and by how much, depends on the cell as well as on the ligand. ", "known_errors": ["Against 9 binding energies of H, O and small molecules on Ru, Rh and Ir, derived from measurements, the mean absolute error was 0.33 eV (29% of the mean size) in rev-vdW-DF2, 0.49 (43%) in r²SCAN+rVV10, 0.33 (29%) in optB88-vdW and 0.29 (25%) in RPBE. In rev-vdW-DF2, all of them were too strong. RPBE's error is mostly that of NH₃ and two alkanes, which it binds too weakly or not at all. In rev-vdW-DF2, 7 differences between them of over 0.2 eV (0.61 on average) were 25% off, and 100% had the right sign. So rev-vdW-DF2 missed our pass mark (0.2 eV and 25%, with differences under 50% off and 85% right in sign). Trends between faces are barely tested. No measured case had a halogen, a precursor or a large ligand, or was on Mo or a compound.", "Against the 7 densest layers seen in vacuum on Ru and Rh, the mean absolute error was 0.10 of a layer (17% of the mean size) in rev-vdW-DF2, 0.14 (23%) in r²SCAN+rVV10, 0.10 (17%) in optB88-vdW and 0.08 (14%) in RPBE. Ours end where one more molecule binds by under 30 kT, partly at assumed temperatures, and Cl's and Br's were 56% and 31% too dense in rev-vdW-DF2, though slow sticking may limit the measured ones. Against 2 measured falls of binding with coverage on Ru, the mean absolute error was 0.18 eV (41% of the mean size) in rev-vdW-DF2, 0.15 (34%) in r²SCAN+rVV10, 0.18 (40%) in optB88-vdW and 0.07 (16%) in RPBE. So rev-vdW-DF2 met our pass mark (20% in the layers, and 0.2 eV and 50% in the falls). No measured case was of a large ligand, or on Mo or a compound.", "For 42 random fragments and faces, a search twice as long from another seed differed by 0.010 eV a copy on average over 216 counts (4% of their mean change with coverage), and 0.24 at worst, where no atom of the slab had moved by over 0.8 Å. Where one had, it was 0.037 eV a copy on average over 69 counts (11% of their mean change with coverage), and 0.23 at worst.", "In 54 random cases with no spin in the narrower cells, VASP's r²SCAN+rVV10 gave the changes in a copy's mean energy with coverage within 0.011 eV of this program's on average (2.4% of their mean size), and 0.05 eV at worst."], "search": "At each count the learned potential PET-MAD began 48 to 96 relaxations, of ordered and random arrangements and of changes to the lowest. Another learned potential also ranked the lowest, with short anneals. DFT relaxed up to 5 of each count, and a lower one may exist.", "reaction": "4 CH4(g) + 2 NH3(g) → Me-amd* + 6.5 H2(g)", "how_to_read": "A further copy's energy is the mean for those added since the row before. Structures have z from the clean slab's highest atom, and leave out H. Distances between copies leave out H.", "clean_face_in_rev-vdW-DF2": {"sides_Å": [[10.15, 0.0], [-3.38, 9.57]], "repeats_of_its_smallest_cell": 8, "work_function_eV": 5.14, "highest_atoms_Å": "Si 6.77 5.98 -2.09; Si 1.69 5.98 -2.09; Si 5.08 3.59 -2.09; Si 8.46 1.20 -2.09; Si 0.00 3.59 -2.09; Si 3.38 1.20 -2.09; Si 3.38 8.38 -2.09; Si -1.69 8.37 -2.09; Ru 4.23 5.98 -2.18; Ru -0.85 5.98 -2.18; Ru 2.54 3.59 -2.18; Ru 5.92 1.20 -2.18; Ru 7.61 3.59 -2.18; Ru 0.85 1.20 -2.18; Ru 0.85 8.37 -2.18; Ru 5.92 8.37 -2.18; Si 5.08 7.18 0.00; Si 0.00 7.18 0.00; Si 3.39 4.79 0.00; Si 6.77 2.39 0.00; Si -1.69 4.79 0.00; Si 1.69 2.39 0.00; Si 5.08 0.00 0.00; Si 0.00 0.00 0.00; Ru 5.92 4.79 -0.15; Ru 0.85 4.79 -0.15; Ru 4.23 2.39 -0.15; Ru 7.62 0.00 -0.15; Ru -0.85 2.39 -0.15; Ru 2.54 0.00 -0.15; Ru 2.54 7.18 -0.15; Ru -2.54 7.18 -0.15"}, "layers": [{"copies": 1, "per_nm²": 1.0, "each_further_copy_eV": {"rev-vdW-DF2": 3.12, "r²SCAN+rVV10": 3.63, "optB88-vdW": 3.04, "RPBE": 5.22, "range": "2.18 eV, 58% of their mean size (0.59 eV without RPBE)", "signs": "agree"}, "in_rev-vdW-DF2": {"copies_by_their_bonds": {"N to 1 Ru (×2)": 1}, "bonds_to_the_slab_Å": {"N–Ru": "2.11"}, "mean_bader_charge_e": -0.36, "work_function_eV": 3.9, "largest_move_of_a_slab_atom_Å": 0.14, "structure_Å": "C 1.47 5.48 2.89; N 0.73 4.51 2.08; C 0.14 3.49 2.72; C 0.38 3.32 4.21; N -0.63 2.60 2.08; C -1.29 1.57 2.89"}}, {"copies": 2, "per_nm²": 2.1, "each_further_copy_eV": {"rev-vdW-DF2": 3.13, "r²SCAN+rVV10": 3.67, "optB88-vdW": 2.97, "RPBE": 5.42, "range": "2.45 eV, 65% of their mean size (0.70 eV without RPBE)", "signs": "agree"}, "mean_of_all_copies_eV": {"rev-vdW-DF2": 3.13, "r²SCAN+rVV10": 3.65, "optB88-vdW": 3.0, "RPBE": 5.32}, "in_rev-vdW-DF2": {"copies_by_their_bonds": {"N to 1 Ru (×2)": 2}, "bonds_to_the_slab_Å": {"N–Ru": "2.12"}, "to_the_nearest_other_copy_Å": "4.00", "mean_bader_charge_e": -0.42, "work_function_eV": 3.23, "largest_move_of_a_slab_atom_Å": 0.15, "structure_Å": "C 4.92 3.04 2.90; N 4.14 2.09 2.10; C 3.53 1.09 2.73; C 3.75 0.92 4.23; N 2.73 0.22 2.10; C 2.04 -0.79 2.90; C 10.00 3.04 2.90; N 9.22 2.09 2.10; C 8.60 1.09 2.73; C 8.83 0.92 4.23; N 7.81 0.22 2.10; C 7.12 -0.78 2.90"}}, {"copies": 3, "per_nm²": 3.1, "each_further_copy_eV": {"rev-vdW-DF2": 3.51, "r²SCAN+rVV10": 4.14, "optB88-vdW": 3.0, "RPBE": 6.32, "range": "3.32 eV, 78% of their mean size (1.14 eV without RPBE)", "signs": "agree"}, "mean_of_all_copies_eV": {"rev-vdW-DF2": 3.26, "r²SCAN+rVV10": 3.81, "optB88-vdW": 3.0, "RPBE": 5.65}, "in_rev-vdW-DF2": {"copies_by_their_bonds": {"N to 1 Ru; N to 1 Si": 3}, "bonds_to_the_slab_Å": {"N–Ru": "2.16 to 2.20", "N–Si": "1.85 to 1.87"}, "to_the_nearest_other_copy_Å": "3.06 to 3.09", "mean_bader_charge_e": -0.72, "work_function_eV": 2.56, "largest_move_of_a_slab_atom_Å": 0.55, "structure_Å": "C 4.09 3.93 3.19; N 3.46 4.97 2.39; C 2.87 6.03 2.97; C 2.77 6.07 4.48; N 2.39 7.03 2.24; C 1.75 8.12 2.97; C -0.47 5.34 2.85; N 0.41 4.41 2.15; C 0.76 3.33 2.84; C 0.31 3.15 4.27; N 1.50 2.36 2.25; C 1.94 1.19 2.99; C 6.28 6.64 3.07; N 5.46 7.58 2.31; C 5.05 8.73 2.88; C 5.42 9.02 4.32; N 4.36 9.61 2.17; C 3.82 10.78 2.87"}}, {"copies": 4, "per_nm²": 4.1, "each_further_copy_eV": {"rev-vdW-DF2": 5.67, "r²SCAN+rVV10": 6.04, "optB88-vdW": 5.62, "RPBE": 9.54, "range": "3.92 eV, 58% of their mean size (0.42 eV without RPBE)", "signs": "agree"}, "mean_of_all_copies_eV": {"rev-vdW-DF2": 3.86, "r²SCAN+rVV10": 4.37, "optB88-vdW": 3.66, "RPBE": 6.62}, "in_rev-vdW-DF2": {"copies_by_their_bonds": {"N to 1 Ru; N to 1 Si": 2, "N to 1 Ru (×2)": 2}, "bonds_to_the_slab_Å": {"N–Ru": "2.12 to 2.20", "N–Si": "1.85"}, "to_the_nearest_other_copy_Å": "2.80 to 2.89", "mean_bader_charge_e": -0.6, "work_function_eV": 2.43, "largest_move_of_a_slab_atom_Å": 0.57, "structure_Å": "C 0.35 6.32 3.27; N 0.01 7.43 2.41; C -0.50 8.55 2.96; C -0.49 8.61 4.48; N -0.93 9.54 2.19; C -1.54 10.68 2.85; C 6.94 -0.62 2.95; N 7.68 0.34 2.14; C 8.46 1.23 2.78; C 8.53 1.16 4.30; N 9.18 2.13 2.10; C 9.81 3.24 2.80; C 6.74 3.64 2.91; N 6.62 4.82 2.09; C 6.88 5.95 2.74; C 6.94 5.92 4.26; N 7.07 7.10 2.09; C 6.76 8.27 2.88; C 4.80 1.32 2.90; N 4.24 2.45 2.19; C 3.83 3.46 2.93; C 3.74 3.42 4.45; N 3.41 4.60 2.35; C 3.38 5.82 3.12"}}, {"copies": 5, "per_nm²": 5.1, "mean_of_all_copies_eV": {"rev-vdW-DF2": 5.17, "r²SCAN+rVV10": 5.68, "optB88-vdW": 4.94, "RPBE": 7.99}, "in_rev-vdW-DF2": {"copies_by_their_bonds": {"H to 1 Ru; N to 1 Ru; N to 1 Si": 2, "N to 1 Si": 2, "N to 1 Ru; N to 1 Si": 1}, "bonds_to_the_slab_Å": {"H–Ru": "1.88 to 1.93", "N–Ru": "2.09 to 2.25", "N–Si": "1.82 to 2.00"}, "to_the_nearest_other_copy_Å": "2.69 to 2.71", "mean_bader_charge_e": -0.72, "work_function_eV": 2.72, "largest_move_of_a_slab_atom_Å": 1.1, "structure_Å": "C 2.28 5.77 2.04; N 3.35 4.91 1.68; C 4.33 4.75 2.59; C 3.99 4.83 4.06; N 5.58 4.61 2.21; C 6.48 4.77 3.35; C -4.76 10.40 3.08; N -3.39 10.03 2.81; C -2.69 9.90 3.98; C -3.49 9.73 5.28; N -1.40 9.97 4.05; C -0.77 10.11 5.33; C 6.22 -2.07 5.57; N 6.25 -1.50 4.23; C 6.04 -0.22 4.12; C 6.10 0.65 5.38; N 5.84 0.43 2.90; C 6.03 1.85 3.06; C 3.21 2.10 2.33; N 1.96 2.55 1.82; C 0.94 2.98 2.55; C 1.04 3.31 4.02; N -0.21 3.14 1.92; C -1.24 3.85 2.60; C -4.28 7.47 2.65; N -2.95 7.32 2.09; C -1.88 7.25 2.85; C -1.92 7.00 4.35; N -0.64 7.27 2.30; C 0.42 7.60 3.22"}}], "denser_layers": "The search stopped once further copies bound over 3.5 eV more weakly than a lone one on PET-MAD. Beyond 4 in the cell further copies bind over 3.5 eV more weakly than a lone one in rev-vdW-DF2, so those rows are forced packings. A real layer may saturate well before that, or take up more by rebuilding the face further.", "lower_structures": ["In rev-vdW-DF2, with 5 in the cell, a start in which a copy rose out of contact with the slab ended 2.64 eV a cell lower, so that layer is at best metastable."], "whether_the_methods_agree_on_further_copies": {"margin_eV": 0.05, "on_each_member's_sign": {"agree": 4, "disagree": 0}, "on_each_pair's_order": {"agree": 3, "disagree": 1, "too_close_to_tell": 2}}, "doubts": ["Some of these results are doubtful; see the notes after them."], "notes_on_the_results": {"doubts": ["With 5 in the cell, atoms of the slab move by up to 1.1 Å, which the listed structures don't show. So those energies include a lifting of atoms or a rebuilding of the face, which wasn't searched for itself. They can lie several eV a cell above the lowest, so no further copy's energy is listed between such a row and the next."]}, "run_times": ["a search for a fragment's layers with the learned potential PET-MAD (154 atoms): 3,318 s on 16 vCPUs (AMD EPYC).", "anneals by molecular dynamics, and relaxations with a learned potential, and not DFT, 5 runs (79 to 139 atoms): 52 to 149 s each on one shared H100.", "relaxations with a learned potential, and not DFT, 5 runs (79 to 139 atoms): 1 to 3 s each on one shared H100.", "rev-vdW-DF2 relaxation of a slab in our DFT code, 23 runs (64 to 139 atoms): 22 to 290 s each on 16 vCPUs (AMD EPYC).", "rev-vdW-DF2 single point on a slab in our DFT code, with a search for lower electronic states, 7 runs (64 to 139 atoms): 13 to 254 s each on 16 vCPUs (AMD EPYC).", "r²SCAN+rVV10 single point on a slab in our DFT code, with a search for lower electronic states, 6 runs (64 to 139 atoms): 79 to 367 s each on 16 vCPUs (AMD EPYC, Intel Xeon).", "optB88-vdW single point on a slab in our DFT code, with a search for lower electronic states, 6 runs (64 to 139 atoms): 22 to 76 s each on 16 vCPUs (AMD EPYC, Intel Xeon).", "RPBE single point on a slab in our DFT code, with a search for lower electronic states, 6 runs (64 to 139 atoms): 19 to 85 s each on 16 vCPUs (AMD EPYC, Intel Xeon)."]}